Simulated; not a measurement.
{"formula": "La21Mn8Sn7C12", "space_group": "Fm-3m", "property": "plasma frequency and Fermi velocity", "method": {"name": "r²SCAN", "program": "The DFT code and BoltzTraP2 26.3.1", "known_error": "In our tests on 28 metals, its plasma frequencies missed the measured ones by 13% in the median and were mostly too high, most of all in the magnets Fe and FeSn, at 1.7 and 2.6 times the measured."}, "notes": ["BoltzTraP2 interpolated the bands from 29 irreducible k-points. The sums over the Fermi surface are at 300 K, without spin–orbit coupling. The plasma frequency is Drude's, unscreened. All electrons are taken to have one mean free path λ, which isn't calculated. Correlations that make electrons heavier are left out.", "These are the figures of the magnetic order that is given, and can change much with that order.", "The remaining notes are on the crystal's structure and ground state.", "r²SCAN can give a metal moments that are too large, or that the real one lacks, and can choose the wrong order."], "caution": "The crystal's structure or ground state is in some doubt; see the notes after the results.", "values": {"plasma_frequency_eV": 1.19, "rms_fermi_velocity_1e5_m_per_s": 1.33, "resistivity_times_mean_free_path_1e-16_ohm_m2": 50.5}, "structure": {"cell": {"a": 16.646}, "sites": [["La", "4a", 0, 0, 0], ["La", "32f", 0.1336, 0.1336, 0.1336], ["La", "48i", 0.5, 0.1678, 0.1678], ["Mn", "32f", 0.308, 0.308, 0.308], ["Sn", "4b", 0.5, 0.5, 0.5], ["Sn", "24e", 0.2092, 0, 0], ["C", "48g", 0.1109, 0.25, 0.25]], "relaxed_in": "r²SCAN", "starting_structure": "a measured one from the Crystallography Open Database"}, "ground_state": {"method": "r²SCAN", "program": "dft", "energy_above_hull_meV_per_atom": 0, "magnetic_order": "antiferromagnetic", "kind_of_order_is_decided_in_this_method": false}, "notes_on_the_results": {"notes": ["On their own k-mesh, these sums have 0.73 states per eV and atom at the Fermi level.", "The remaining notes are on the crystal's structure and ground state.", "The magnetic order is undecided, since the lowest states are too close to rank with confidence.", "Against the structure on which the magnetic orders were first compared, the lowest one's relaxation shifts atoms by up to 0.06 Å."]}, "run_times": {"this_property": ["r²SCAN single point with band energies, 7 runs (48 atoms, 5×5×5 k-mesh, spin-polarised): from 1.7 min (bands at 8 k-points) to 12 min (bands at 160 k-points) on 16 vCPUs (AMD EPYC), summing to 55 min.", "BoltzTraP2, band interpolation and Boltzmann transport, 3 runs (48 atoms, 32 bands): from 4 s (8 irreducible k-points) to 4 s (29 irreducible k-points) on 4 vCPUs (AMD EPYC), summing to 12 s.", "Together these used 15 vCPU-hours."]}}